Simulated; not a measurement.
{"formula": "K2Pb2Ge2O7", "space_group": "P-3", "property": "lattice thermal conductivity", "of": {"temperature_K": 300}, "method": {"name": "the phonons' Boltzmann equation with three-phonon, four-phonon and isotope scattering, and wave-like tunnelling between branches, on forces from r²SCAN", "program": "The DFT code, phono3py 4.13 and FourPhonon 1.3, with our own scripts for the force constants", "known_error": "In our tests near 300 K, some in PBEsol, crystals that were too anharmonic for this method or had imaginary modes came out at 0.3 to 4 times the measured value."}, "notes": ["The crystal is taken as perfectly ordered, and any mixing of its elements on one kind of site, as in a solid solution, would usually lower the conductivity, and greatly if their masses differ widely.", "An element's sites are numbered in the order in which the structure lists them.", "Wavevectors q are in the reciprocal axes of the conventional cell.", "The vibrations are calculated without spin–orbit coupling, which can shift them with such heavy atoms.", "The remaining notes are on the crystal's structure and ground state.", "The gap in r²SCAN is typically 20 to 30% too narrow, by our tests."], "caution": "Some of these results are doubtful; see the notes after them.", "values": {"conductivity_W_per_m_K": null}, "structure": {"cell": {"a": 5.786, "c": 7.911}, "sites": [["K", "2d", "1/3", "2/3", 0.4241], ["Pb", "2d", "1/3", "2/3", 0.8816], ["Ge", "2c", 0, 0, 0.2255], ["O", "1a", 0, 0, 0], ["O", "6g", 0.1156, 0.3274, 0.708]], "relaxed_in": "r²SCAN", "starting_structure": "a calculated one from the Materials Project"}, "ground_state": {"method": "r²SCAN", "program": "dft", "energy_above_hull_meV_per_atom": 0, "magnetic_order": "none"}, "notes_on_the_results": {"notes": ["The conductivity isn't settled, since at 300 K the calculated widths of its phonons are on average 38.6% of their frequencies, counting none as over 100%, and we trust this perturbation theory only up to 8%. Without four-phonon scattering, whose calculated rates are unsure once they are so high, the mean width would be 10.7%. The fitted force constants give no imaginary phonon.", "The solution itself came to 0.64 W/(m K), as a mean over directions. That and the figures below may be far off, and count as no values. In our tests, crystals that were too anharmonic mostly came out at 0.4 to 0.9 times their measured conductivities, but CuI at 4 times. The force constants were fitted to the forces in 108 randomly displaced supercells, with Born charges found by perturbation theory with r²SCAN.", "By direction, the solution came to 0.65 W/(m K) in the plane of a and b, and 0.61 along c.", "The heat capacity is 1.90 MJ/(m³ K). In displacements as large as classical thermal motion's, the cubic forces are 18% of the harmonic ones. The strongest bonds set that figure, which says little of a loosely held atom. Over all the modes, most of which carry little heat, the phonons' widths are on average 38.6% of their frequencies, and would be 10.7% without four-phonon scattering. Four-phonon collisions make 42% of the scattering of those that carry the heat.", "Half of the heat is carried by phonons below 160 cm⁻¹, and nine tenths below 481, in a spectrum that reaches 902 and whose widest gap runs from 512 to 720. Half is carried by free paths of over 0.58 nm, in modes that hold 2.3% of the heat capacity. Half is carried by phonons that are faster than 1.8 km/s, and half by those that live longer than 0.30 ps. These medians follow whichever modes still carry the heat, so more scattering can raise them.", "By frequency, in steps of 50 cm⁻¹ from zero, the shares of the heat are 31, 11, 6, 6, 0, 2, 1, 5, 16 and 18%, with 4% above 500. By branch, counted from the lowest at each wavevector, the first 6 carry 13, 6, 11, 4, 1 and 2%, and the other 33 together 62%.", "These are the 8 modes with the largest shares of the heat on this mesh of 567 wavevectors, each with its number of equivalent wavevectors, its frequency, speed and lifetime, and their joint share: branch 3 at q = (1/9, 0, 0), ×6, 31 cm⁻¹, 3.9 km/s, 2.4 ps, 9.8%; branch 1 at q = (1/9, 0, 0), ×6, 13 cm⁻¹, 1.8 km/s, 12 ps, 9.7%; branch 2 at q = (1/9, 0, 0), ×6, 16 cm⁻¹, 2.0 km/s, 2.5 ps, 2.8%; branch 31 at q = (1/9, 0, 1/7), ×6, 463 cm⁻¹, 6.8 km/s, 0.32 ps, 1.6%; branch 31 at q = (0, 1/9, 1/7), ×6, 463 cm⁻¹, 6.9 km/s, 0.29 ps, 1.5%; branch 1 at q = (1/9, 0, 1/7), ×6, 20 cm⁻¹, 1.9 km/s, 1.2 ps, 0.9%; branch 31 at q = (0, 1/9, 2/7), ×6, 485 cm⁻¹, 4.5 km/s, 0.41 ps, 0.9%; branch 31 at q = (1/9, 0, 2/7), ×6, 485 cm⁻¹, 4.5 km/s, 0.42 ps, 0.9%. The modes nearest Γ also stand for the longer waves that the mesh misses, so their shares, and those of the lowest frequencies, depend on the mesh. The four-phonon rates are sampled at random, so the lifetime and share of a mode that is scattered mostly that way can be far off.", "It would be 69% higher without four-phonon scattering, the same with one isotope of each element, and the same by relaxation times. Tunnelling between modes gives 79% of it, or 0.50 W/(m K), which is left out of the shares of the heat above. Our own correction for the longest sound waves, which phono3py's mesh samples poorly, gives 2% of the conductivity. In grains of 100 nm, whose walls scatter every phonon, it is 0.63 W/(m K), or 98% as much. That includes 0.50 W/(m K) of tunnelling, which was calculated again with the walls' scattering added to the modes' widths. Of the heat in those grains, tunnelling aside, half is carried below 169 cm⁻¹ and nine tenths below 481, and the lowest three branches carry 28%. With tunnelling, the conductivity within such a grain is 0.64 W/(m K) along a, 0.64 along b and 0.61 along c. Tunnelling isn't calculated again for the mean values without four-phonon scattering and with one isotope of each element, but is held at 0.50 W/(m K).", "By the fitted force constants, the lowest optical mode at Γ is 45 cm⁻¹, moving the atoms mostly perpendicular to c, with 79% of its kinetic energy on Pb and 10% on O (10% on O2); and the lowest mode of the waves that double the cell, at L, is 7 cm⁻¹, with 47% of its kinetic energy on Pb and 38% on O (19% on O1 and 19% on O2). Under 40 cm⁻¹ the fit can be off by tens of cm⁻¹, and can hide a weak instability. A mode can be low because its atoms are heavy, so these shares needn't show which atom is held most loosely.", "At 300 K its phonons are strongly damped. Heat then also shifts their frequencies, which is left out, and can change the value by a third or more. The widths and the four-phonon share may be too high, and the conductivity too low, since the crystal has stiff bonds, with phonons up to 902 cm⁻¹, and where such bonds swing, as in a molecular ion, this method can overstate four-phonon scattering.", "In its harmonic spectrum, by frozen waves, a mode at Γ or on the zone's boundary is too soft, beside the calculation's noise, to be sure of its frequency or that it's real."]}, "run_times": {"this_property": ["Drawing of randomly displaced supercells: 2 s on 4 vCPUs (Intel Xeon).", "r²SCAN single point, 38 runs: from 11 s to 50 s (both of those: 39 atoms, 2×2×2 k-mesh) on 4 vCPUs, summing to 14 min.", "r²SCAN single point, 74 runs: from 7 s (52 atoms, 6 k-points) to 31 s (52 atoms, 2×2×2 k-mesh) on 16 vCPUs, summing to 15 min.", "r²SCAN DFPT permittivity and Born charges with their ground state (13 atoms, 48 k-points, further k-points of its own for the field's response): 53 s on 4 vCPUs (Intel Xeon Platinum 8488C).", "phono3py and FourPhonon, phonon Boltzmann transport with three-phonon scattering and randomly sampled four-phonon processes, after a fit of force constants to given forces (13 atoms, 567 three-phonon q-points): 3.1 min on 16 vCPUs (Intel Xeon).", "Together these used 5.9 vCPU-hours."]}}